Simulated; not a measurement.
{"formula": "Na2Bi5AuO11", "space_group": "P4/mbm", "property": "relaxed structure and formation energy", "method": {"name": "r²SCAN", "program": "dft", "known_error": "On oxides and halides in our tests, it missed measured formation enthalpies by 0.07 eV per atom and volumes by 1% on average. Its competing phases and elements may have used any of our builds. Put on one zero, their energies agreed within 0.13 meV per atom in nine of ten, but about one magnetic run in fifty ended in another state."}, "notes": ["A learned potential took the relaxation's first steps, and DFT finished it. No distortion of lower symmetry was looked for, except any that an order of spins or orbitals brings, so the crystal may be unstable against one.", "The values with spin–orbit coupling rest on a further run, with no atom moved. All the others leave it out. In our tests on four compounds of Pb, formation energies lay 0.12 eV per atom below measured enthalpies on average without the coupling, and 0.03 below with it.", "The hull is built from a list of measured and predicted phases of these elements, in the same method. Most of those were relaxed by a learned potential and then loosely by DFT, which in a few left the potential's cell as it was.", "In our tests the cohesive energies of 22 transition metals missed by 0.4 eV per atom on average, and a compound carries its elements' errors in proportion.", "Without spin–orbit coupling, which lowers free atoms of Tl, Pb, Bi and Po, the cohesive energy is too high.", "A label such as Bi1 counts that element's sites, in the structure's order.", "The formation energy is relative to bcc Na, rhombohedral Bi, fcc Au and O₂ molecules.", "Our list of phases has no other structure of this formula, so none was compared.", "In our tests on compounds of Rh, Ir, Pd, Pt or Au with oxygen or a halogen, the gap in r²SCAN was typically 30 to 50% narrower than HSE06's, which may itself be too wide.", "With spin–orbit coupling a gap in r²SCAN is usually too narrow, so it needn't be nearer the real one than the gap without."], "caution": "Some of these results are doubtful; see the notes after them.", "structure": {"cell": {"a": 12.279, "c": 3.875}, "sites": [["Na", "4g", 0.206, 0.706, 0], ["Bi", "2d", 0, 0.5, 0], ["Bi", "8j", 0.0475, 0.2305, 0.5], ["Au", "2a", 0, 0, 0], ["O", "2c", 0, 0.5, 0.5], ["O", "4h", 0.2907, 0.7907, 0.5], ["O", "8i", 0.0025, 0.6706, 0], ["O", "8i", 0.1093, 0.1222, 0]], "relaxed_in": "r²SCAN", "before_relaxation": {"source": "a measured one from the Crystallography Open Database", "space_group": "P4/mbm", "cell": {"a": 12.193, "c": 3.864}, "sites": [["Na", "4g", 0.202, 0.702, 0], ["Bi", "2d", 0, 0.5, 0], ["Bi", "8j", 0.0502, 0.2295, 0.5], ["Au", "2a", 0, 0, 0], ["O", "2c", 0, 0.5, 0.5], ["O", "4h", 0.288, 0.788, 0.5], ["O", "8i", 0.01, 0.666, 0], ["O", "8i", 0.113, 0.125, 0]]}}, "values": {"formation_energy_eV_per_atom": -1.14, "energy_above_hull_meV_per_atom": 67, "cohesive_energy_eV_per_atom": 3.68, "band_gap_eV": 1.32, "gap_is_direct": false, "least_direct_gap_eV": 1.72, "density_g_per_cm3": 8.32, "volume_Å3_per_atom": 15.37, "magnetic_order": "none", "formation_energy_with_spin_orbit_eV_per_atom": -1.025, "band_gap_with_spin_orbit_eV": 1.14, "least_direct_gap_with_spin_orbit_eV": 1.51, "dimensions_of_bonding": 3, "is_polar": false, "nearest_neighbours_Å": {"Bi–O": 1.94, "Au–O": 2.01, "Na–O": 2.43}, "neighbours": {"Na": "6 O (2 at 2.43, 2 at 2.49 and 2 at 2.54 Å)", "Bi1": "6 O (2 at 1.94 and 4 at 2.09 Å) [BiO₆ octahedron]", "Bi2": "5 O (1 at 2.12, 2 at 2.37 and 2 at 2.47 Å)", "Au": "4 O at 2.01 Å [AuO₄ square]", "O1": "2 Bi at 1.94 Å (180° apart)", "O2": "2 Bi at 2.12 Å (131° apart) and 2 Na at 2.43 Å", "O3": "3 Bi (1 at 2.09 and 2 at 2.37 Å) and 1 Na at 2.54 Å", "O4": "1 Au at 2.01 Å, 2 Bi at 2.47 Å and 1 Na at 2.49 Å"}, "shortest_distances_of_other_pairs_Å": {"Bi–Au": 3.48, "Na–Bi": 3.58, "Bi–Bi": 3.85, "Na–Na": 3.88, "Au–Au": 3.88}, "lowest_mixture_of_other_formulas": [{"formula": "Bi4Au2O9", "space_group": "Pbca", "share_of_atoms": 0.395, "formation_energy_eV_per_atom": -0.959, "structure_is_from": "the Materials Project"}, {"formula": "Na3BiO4", "space_group": "P2/c", "share_of_atoms": 0.281, "formation_energy_eV_per_atom": -1.527, "structure_is_from": "the Materials Project"}, {"formula": "Bi4O7", "space_group": "P-1", "share_of_atoms": 0.193, "formation_energy_eV_per_atom": -1.197, "structure_is_from": "the Materials Project"}, {"formula": "Bi2O3", "space_group": "P2_1/c", "share_of_atoms": 0.132, "formation_energy_eV_per_atom": -1.284, "structure_is_from": "the Materials Project"}], "energy_above_that_mixture_meV_per_atom": 67}, "measured": ["Measured at an unlisted temperature: a = 12.193 Å and c = 3.864 Å (Pannetier et al., Materials Research Bulletin, 1993; COD 1510606). The relaxed volume is 1.7% larger. In the measured cell, the relaxed fractional coordinates put every atom within 0.11 Å of its measured place.", "Measured: volume 15.12 Å³/atom (diffraction)."], "notes_on_the_results": {"notes": ["Through its 6 O, Na shares edges with 5 Bi, and corners with 2 Na (Na–O–Na 106°), 4 Bi and 2 Au. Through its 6 O, Bi1 shares edges with 2 Na, and corners with 10 Bi (Bi–O–Bi 121 to 180°). Through its 5 O, Bi2 shares edges with 2 Na and 2 Bi, and corners with 2 Na, 3 Bi (Bi–O–Bi 121 to 131°) and 2 Au. Through its 4 O, Au shares corners with 4 Na and 8 Bi.", "The relaxed crystal is itself among the listed phases, one from the Materials Project, and the Materials Project or the COD lists a sample in its space group.", "No moments survive from a start with parallel spins.", "The band gap is indirect, from a point near k = (0.22, 0.22, 0.5) to Γ. The least direct gap lies at Γ. Here k is in the reciprocal axes of the conventional cell.", "Its band edges weren't searched for again with spin–orbit coupling, so its gap with that may be too wide."]}, "run_times": {"relaxation_and_ground_state": ["The learned potential PET-MAD, first guess at the structure, which DFT may not use (38 atoms): 10 s on 4 vCPUs (Intel Xeon).", "r²SCAN single point, 2 runs (38 atoms): 15 s (12 k-points) and 41 s (16 k-points, spin-polarised) on 4 vCPUs (AMD EPYC).", "r²SCAN single point (38 atoms, 90 k-points): 15 s on 16 vCPUs (AMD EPYC).", "r²SCAN relaxation (38 atoms, 16 k-points, 6 steps): 16 s on 16 vCPUs (AMD EPYC).", "r²SCAN single point with band energies, 2 runs (38 atoms, 16 k-points): 15 s (bands at 12 k-points) and 28 s (bands at 40 k-points) on 16 vCPUs (AMD EPYC).", "r²SCAN+SOC single point with band energies (38 atoms, 12 k-points, bands at 11 k-points): 42 s on 16 vCPUs (AMD EPYC).", "Together these used 35 vCPU-minutes."]}}